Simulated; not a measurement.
{"formula": "Cs2LiAlBi2", "space_group": "Ibam", "property": "refractive index and optical absorption", "method": {"name": "r²SCAN+rVV10 by independent particles, moved to HSE06's gap, without excitons, local fields, phonons or spin–orbit coupling", "program": "dft", "known_error": "In our test on PbTe, whose gap spin–orbit coupling nearly closes, this method falsely made it a solar cell of 28% efficiency."}, "notes": ["If p, d or f levels of Bi form a band edge, spin–orbit coupling mixes them, which can shrink the spread between polarisations.", "The onsets share the error of HSE06's gap. In our tests on 56 compounds of Tl, Pb or Bi, HSE06 without spin–orbit coupling missed the measured gap by 0.5 eV on average, and was usually too wide.", "The remaining notes are on the crystal's structure and ground state.", "Without spin–orbit coupling, the gap in r²SCAN+rVV10 of a compound of Pb, Bi or Po can be far wider than the real one, as it is in PbTe and Bi₂Te₃.", "With spin–orbit coupling a gap in r²SCAN+rVV10 is usually too narrow, so it needn't be nearer the real one than the gap without."], "caution": "Some of these results are doubtful; see the notes after them.", "structure": {"cell": {"a": 7.089, "b": 17.36, "c": 7.034}, "sites": [["Cs", "8j", 0.2318, 0.1724, 0], ["Li", "4a", 0, 0, 0.25], ["Al", "4b", 0.5, 0, 0.25], ["Bi", "8j", 0.2265, 0.4128, 0]], "relaxed_in": "r²SCAN+rVV10", "starting_structure": "a calculated one from the Alexandria database"}, "values": {"refractive_index_at_long_wavelengths": 2.97, "electronic_permittivity": 8.82, "refractive_index_at_589_nm": 3.68, "refractive_index_at_589_nm_by_polarisation": {"along a": 3.63, "along b": 3.53, "along c": 3.86}, "birefringence_at_long_wavelengths": 0.28, "birefringence_at_589_nm": 0.326, "abbe_number": null, "onset_of_direct_absorption_at_1_per_μm_eV": 1.47, "onset_above_band_gap_eV": 0.18, "onset_of_direct_absorption_at_10_per_μm_eV": 1.95, "direct_absorption_at_589_nm_per_μm": 13, "efficiency_of_an_ideal_solar_cell_0.5_μm_thick_by_direct_absorption_percent": 27.5}, "ground_state": {"method": "r²SCAN+rVV10", "program": "dft", "energy_above_hull_meV_per_atom": 0, "magnetic_order": "none"}, "notes_on_the_results": {"notes": ["Spin–orbit coupling takes much of HSE06's gap, so this spectrum, which lacks it, may be far from the real one.", "Every transition is moved up by 0.15 eV, which makes the least direct gap 1.38 eV, as in HSE06. The band gap in HSE06 is 1.30 eV, and without phonons nothing is absorbed between the two.", "The transition across r²SCAN+rVV10's least direct gap, at Γ, is allowed: its Kane energy 2|p|²/m is 2.93 eV, as a mean over polarisations (8.8 along a, 0.00 along b and 0.00 along c). That is summed over the 2 transitions within about 0.03 eV of the lowest. Another strong transition lies only 0.07 eV higher, and isn't counted.", "Some polarisation reaches 1 per μm at 1.43 eV, and at 1.72 eV all of them do, a spread of 0.30 eV. By axis, it is first reached at 1.43 eV along a, 1.72 eV along b and 1.47 eV along c.", "Up to 8 eV, the mean ε₂, smoothed by 0.1 eV, has a peak of 14 at 3.4 eV.", "Light of 589 nm lies above the direct gap, so the index there is the real part of a complex one, which we haven't tested and which can change fast with the wavelength. The mean index doesn't rise from 656 nm to 486, where it is 3.67 and 3.63, so it has no Abbe number.", "Sunlight (AM1.5G) offers 35.9 mA/cm² above the band gap of 1.30 eV, of which a film 500 nm thick on a mirror, with no reflection at its front, absorbs 30.0 by direct transitions. With only the radiative loss of a perfect absorber with that gap, a film's efficiency would be 27.5%.", "Spin–orbit coupling, which is left out, narrows the least direct gap by 0.60 eV, and may move the onsets by as much. A solar cell's efficiency could be far from this one."]}, "run_times": {"this_property": ["HSE06 single point with band energies (12 atoms, 32 k-points, bands at 7 k-points): 23 s on 16 vCPUs (AMD EPYC).", "r²SCAN+rVV10 single point with independent-particle optics (12 atoms, 36 k-points, 18-point k-mesh for the optics, 128 bands, k·p interpolation between the k-points): 94 s on 4 vCPUs (Intel Xeon).", "r²SCAN+rVV10 single point with independent-particle optics (12 atoms, 36 k-points, 1 k-point for the optics, 21 empty bands): 50 s on 4 vCPUs (Intel Xeon).", "Together these used 16 vCPU-minutes."]}}